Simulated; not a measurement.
{"formula": "Ag7Hf6F31", "space_group": "R-3", "property": "effective masses", "method": {"name": "r²SCAN without spin–orbit coupling or phonons, as the bare bands' conductivity masses, averaged over each edge's carriers at 300 K", "program": "The DFT code and BoltzTraP2 26.3.1", "known_error": "We have no test on bands as narrow as its holes', whose masses depend strongly on the functional, and whose real carriers often hop as small polarons, while in our tests the electrons' masses of 12 semiconductors were 8% off HSE06's."}, "notes": ["A carrier's mass is the harmonic mean over directions.", "The distance to the next band is the least at one k-point, among the states within 0.1 eV of the edge.", "A density-of-states mass gives the effective density of states at 300 K, and can lie under the conductivity mass where a band isn't parabolic.", "Values are capped at 50 mₑ. A heavier mass is only rough, and the interpolation's noise can make it far too light.", "Coordinates of k are in the reciprocal axes of the conventional cell.", "The remaining notes are on the crystal's structure and ground state.", "r²SCAN puts Cu's and Ag's filled d levels too high, so such a compound's gap is typically 1 to 2 eV too narrow, and can close."], "caution": "Some of these results are doubtful; see the notes after them.", "values": {"electron_mass_mₑ": 0.65, "electron_masses_by_direction_mₑ": {"in the ab plane": 0.64, "along c": 0.68}, "electron_density_of_states_mass_mₑ": 0.64, "effective_density_of_conduction_states_at_300_K_per_cm3": 1.3e+19, "conduction_bottom_at": "Γ", "distance_to_the_next_conduction_band_eV": 1.33, "hole_mass_mₑ": 48, "hole_masses_by_direction_mₑ": {"in the ab plane": 42, "along c": "over 50"}, "hole_density_of_states_mass_mₑ": 26, "effective_density_of_valence_states_at_300_K_per_cm3": 3.4e+21, "valence_top_at": "zone-boundary point k = (0.5, 0, 0.5)", "distance_to_the_next_valence_band_eV": 0.0}, "structure": {"cell": {"a": 13.888, "c": 9.76}, "sites": [["Ag", "3a", 0, 0, 0], ["Ag", "18f", 0.0299, 0.4462, 0.656], ["Hf", "18f", 0.0545, 0.8664, 0.3303], ["F", "3b", 0, 0, 0.5], ["F", "18f", 0.0229, 0.448, 0.9266], ["F", "18f", 0.0364, 0.9113, 0.7151], ["F", "18f", 0.0417, 0.4289, 0.4022], ["F", "18f", 0.0475, 0.2099, 0.4976], ["F", "18f", 0.0547, 0.876, 0.1197]], "relaxed_in": "r²SCAN", "starting_structure": "a calculated one from the Materials Cloud three-dimensional crystals database, as copied in the data set Massive Atomic Diversity"}, "ground_state": {"method": "r²SCAN", "program": "dft", "energy_above_hull_meV_per_atom": 0, "magnetic_order": "none"}, "notes_on_the_results": {"notes": ["Holes, whose edge lies at the zone-boundary point k = (0.5, 0, 0.5): 42.2 mₑ in the ab plane and 69 along c, with a harmonic mean of 48.4. Their density-of-states mass, with all bands and valleys, is 26.2 mₑ. At the edge's own wavevector, the next band lies 0.04 eV lower. Among the states within 0.1 eV of the edge, that vertical distance falls to zero.", "A check of the slopes at some points suggests that the interpolation makes the holes about 13% too heavy."]}, "run_times": {"this_property": ["r²SCAN single point with band energies, 5 runs (44 atoms, 3×3×3 k-mesh): from 22 s (bands at 23 k-points) to 2.2 min (bands at 320 k-points) on 16 vCPUs (AMD EPYC), summing to 5.7 min.", "BoltzTraP2, band interpolation and Boltzmann transport (44 atoms, 18 bands, 183 irreducible k-points): 6 s on 4 vCPUs (Intel Xeon).", "Together these used 91 vCPU-minutes."]}}